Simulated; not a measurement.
{"formula": "YScTe2", "space_group": "P-3m1", "property": "relaxed structure and formation energy", "method": {"name": "r²SCAN+rVV10", "program": "dft"}, "notes": ["A learned potential took the relaxation's first steps, and DFT finished it. No distortion of lower symmetry was looked for, except any that an order of spins or orbitals brings, so the crystal may be unstable against one.", "The values with spin–orbit coupling rest on a further run, with no atom moved. All the others leave it out.", "The hull is built from a list of measured and predicted phases of these elements, in the same method. Most of those were relaxed by a learned potential and then loosely by DFT, which in a few left the potential's cell as it was.", "In our tests the cohesive energies of 22 transition metals missed by 0.4 eV per atom on average, and a compound carries its elements' errors in proportion.", "The states at the Fermi level are averaged over about 0.1 eV.", "The formation energy is relative to hcp Y (ferromagnetic in r²SCAN+rVV10, unlike the real metal; the moments lower that metal by about 40 meV per Y atom), hcp Sc (ferromagnetic in r²SCAN+rVV10, unlike the real metal; the moments lower that metal by about 40 meV per Sc atom) and trigonal Te.", "Our list of phases has no other structure of this formula, so none was compared."], "values": {"formation_energy_eV_per_atom": -1.457, "energy_above_hull_meV_per_atom": 13, "cohesive_energy_eV_per_atom": 4.85, "band_gap_eV": 0.0, "states_at_fermi_level_per_eV_per_atom": 0.64, "unenhanced_sommerfeld_coefficient_mJ_per_K2_per_mol_of_atoms": 1.51, "density_g_per_cm3": 5.91, "volume_Å3_per_atom": 27.32, "magnetic_order": "none", "formation_energy_with_spin_orbit_eV_per_atom": -1.448, "band_gap_with_spin_orbit_eV": 0.0, "states_at_fermi_level_with_spin_orbit_per_eV_per_atom": 0.64, "dimensions_of_bonding": 3, "is_polar": false, "nearest_neighbours_Å": {"Sc–Te": 2.95, "Y–Te": 3.08}, "neighbours": {"Y": "6 Te at 3.08 Å and 2 Sc at 3.60 Å [YTe₆ octahedron, angles 86 to 94°]", "Sc": "6 Te at 2.95 Å and 2 Y at 3.60 Å [ScTe₆ octahedron]", "Te": "3 Sc at 2.95 Å and 3 Y at 3.08 Å"}, "lowest_mixture_of_other_formulas": [{"formula": "ScTe", "space_group": "P6_3/mmc", "share_of_atoms": 0.5, "formation_energy_eV_per_atom": -1.363, "structure_is_from": "the Materials Project"}, {"formula": "YTe", "space_group": "P6_3/mmc", "share_of_atoms": 0.5, "formation_energy_eV_per_atom": -1.578, "structure_is_by_analogy": true}], "energy_above_that_mixture_meV_per_atom": 13}, "structure": {"cell": {"a": 4.188, "c": 7.193}, "sites": [["Y", "1a", 0, 0, 0], ["Sc", "1b", 0, 0, 0.5], ["Te", "2d", "1/3", "2/3", 0.2647]], "relaxed_in": "r²SCAN+rVV10", "before_relaxation": {"source": "a calculated one from the Open Quantum Materials Database", "space_group": "P-3m1", "cell": {"a": 4.193, "c": 7.216}, "sites": [["Y", "1a", 0, 0, 0], ["Sc", "1b", 0, 0, 0.5], ["Te", "2d", "1/3", "2/3", 0.2651]]}}, "notes_on_the_results": {"notes": ["Through its 6 Te, Y shares faces with 2 Sc, edges with 6 Y, and corners with 12 Sc. Through its 6 Te, Sc shares faces with 2 Y, edges with 6 Sc, and corners with 12 Y.", "The YTe in the mixture lies 35 meV per atom below a measured form, which is in space group Fm-3m (COD 9008769).", "The relaxed crystal is itself among the listed phases, one from OQMD.", "No lower state came from starting with parallel or opposed spins."], "on_the_method": {"known_error": "On compounds with a large volume per atom in our tests, it missed measured formation enthalpies by 0.06 eV per atom and volumes by 1.7% on average. Its competing phases and elements may have used any of our builds. Put on one zero, their energies agreed within 0.13 meV per atom in nine of ten, but about one magnetic run in fifty ended in another state."}}, "run_times": {"relaxation_and_ground_state": ["The learned potential PET-MAD, first guess at the structure, which DFT may not use (4 atoms): 10 s on 4 vCPUs (AMD EPYC).", "r²SCAN+rVV10 single point, 9 runs: from 6 s (4 atoms, 375 k-points, light settings) to 16 s (8 atoms, 225 k-points, spin-polarised, light settings) on 4 vCPUs (AMD EPYC), summing to 80 s.", "r²SCAN+rVV10 single point, 2 runs (8 atoms, spin-polarised, light settings): 13 s (288 k-points) and 13 s (250 k-points) on 16 vCPUs (AMD EPYC).", "r²SCAN+rVV10 relaxation (4 atoms, 450 k-points, 5 steps): 11 s on 4 vCPUs (AMD EPYC).", "r²SCAN+rVV10 relaxation (4 atoms, 2,430 k-points, 4 steps): 14 s on 16 vCPUs (AMD EPYC).", "r²SCAN+rVV10 single point with band energies (4 atoms, 450 k-points, bands at 238 k-points): 15 s on 4 vCPUs (AMD EPYC).", "r²SCAN+rVV10 single point with density of states (4 atoms, 1,536 k-points): 9 s on 16 vCPUs (AMD EPYC).", "r²SCAN+rVV10+SOC single point with density of states (4 atoms, 1,536 k-points): 19 s on 16 vCPUs (AMD EPYC).", "Together these used 26 vCPU-minutes."]}}